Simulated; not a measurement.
{"formula": "HfPt6Cu", "space_group": "P4/mmm", "property": "relaxed structure and formation energy", "method": {"name": "r²SCAN", "program": "our DFT code", "known_error": "On alloys and other crystals with few anions or none in our tests, it missed measured formation enthalpies by 0.05 eV per atom and volumes by 1.5% on average. Its competing phases and elements may have used any of our builds. Put on one zero, their energies agreed within 0.13 meV per atom in nine of ten, but about one magnetic run in fifty ended in another state."}, "notes": ["A learned potential took the relaxation's first steps, and DFT finished it. No distortion of lower symmetry was looked for, except any that an order of spins or orbitals brings, so the crystal may be unstable against one.", "The values with spin–orbit coupling rest on a further run, with no atom moved. All the others leave it out. In our tests on six compounds, our DFT code and VASP differed by 0.01 eV per atom on average in the coupling's effect on the formation energy.", "The hull is built from a list of measured and predicted phases of these elements, in the same method. Most of those were relaxed by a learned potential and then loosely by DFT, which in a few left the potential's cell as it was.", "In our tests the cohesive energies of 22 transition metals missed by 0.4 eV per atom on average, and a compound carries its elements' errors in proportion.", "The states at the Fermi level are averaged over about 0.1 eV.", "A label such as Pt1 counts that element's sites, in the structure's order.", "The formation energy is relative to hcp Hf, fcc Pt and fcc Cu.", "Our list of phases has no other structure of this formula, so none was compared."], "structure": {"cell": {"a": 3.951, "c": 7.818}, "sites": [["Hf", "1a", 0, 0, 0], ["Pt", "1c", 0.5, 0.5, 0], ["Pt", "1d", 0.5, 0.5, 0.5], ["Pt", "4i", 0, 0.5, 0.2557], ["Cu", "1b", 0, 0, 0.5]], "relaxed_in": "r²SCAN", "before_relaxation": {"source": "a calculated one from the Alexandria database", "space_group": "P4/mmm", "cell": {"a": 3.989, "c": 7.867}, "sites": [["Hf", "1a", 0, 0, 0], ["Pt", "1c", 0.5, 0.5, 0], ["Pt", "1d", 0.5, 0.5, 0.5], ["Pt", "4i", 0, 0.5, 0.2551], ["Cu", "1b", 0, 0, 0.5]]}}, "values": {"formation_energy_eV_per_atom": -0.653, "energy_above_hull_meV_per_atom": 0, "cohesive_energy_eV_per_atom": 6.2, "band_gap_eV": 0.0, "states_at_fermi_level_per_eV_per_atom": 0.88, "unenhanced_sommerfeld_coefficient_mJ_per_K2_per_mol_of_atoms": 2.08, "density_g_per_cm3": 19.22, "volume_Å3_per_atom": 15.26, "magnetic_order": "none", "formation_energy_with_spin_orbit_eV_per_atom": -0.63, "band_gap_with_spin_orbit_eV": 0.0, "states_at_fermi_level_with_spin_orbit_per_eV_per_atom": 0.85, "dimensions_of_bonding": 3, "is_polar": false, "nearest_neighbours_Å": {"Pt–Cu": 2.75, "Pt–Pt": 2.75, "Hf–Pt": 2.79}, "neighbours": {"Hf": "12 Pt (4 at 2.79 and 8 at 2.81 Å) [cuboctahedron]", "Pt1": "4 Hf at 2.79 Å and 8 Pt at 2.81 Å [cuboctahedron]", "Pt2": "8 Pt at 2.75 Å and 4 Cu at 2.79 Å [cuboctahedron]", "Pt3": "8 Pt (2 at 2.75, 4 at 2.79 and 2 at 2.81 Å), 2 Cu at 2.75 Å and 2 Hf at 2.81 Å [cuboctahedron]", "Cu": "12 Pt (8 at 2.75 and 4 at 2.79 Å) [cuboctahedron]"}, "shortest_distances_of_other_pairs_Å": {"Hf–Cu": 3.91, "Hf–Hf": 3.95, "Cu–Cu": 3.95}, "lowest_mixture_of_other_formulas": [{"formula": "Hf3Pt12Cu", "space_group": "P4/mmm", "share_of_atoms": 0.667, "formation_energy_eV_per_atom": -0.902, "structure_is_from": "Alexandria"}, {"formula": "Pt3Cu", "space_group": "Cmmm", "share_of_atoms": 0.333, "formation_energy_eV_per_atom": -0.141, "structure_is_from": "Alexandria"}], "energy_above_that_mixture_meV_per_atom": -5}, "notes_on_the_results": {"notes": ["The relaxed crystal is itself among the listed phases, one from Alexandria.", "No lower state came from starting with parallel or opposed spins."]}, "run_times": {"relaxation_and_ground_state": ["The learned potential PET-MAD, first guess at the structure, which DFT may not use (8 atoms): 15 s on 4 vCPUs (AMD EPYC).", "Our DFT code, r²SCAN single point, 19 runs: from 6 s (8 atoms, 294 k-points, light settings) to 38 s (16 atoms, 196 k-points, spin-polarised, light settings) on 4 vCPUs (AMD EPYC), summing to 5.0 min.", "Our DFT code, r²SCAN relaxation (8 atoms, 294 k-points, 4 steps): 14 s on 4 vCPUs (AMD EPYC).", "Our DFT code, r²SCAN relaxation (8 atoms, 810 k-points, 4 steps): 9 s on 16 vCPUs (AMD EPYC).", "Our DFT code, r²SCAN single point with band energies (8 atoms, 384 k-points, bands at 186 k-points): 28 s on 4 vCPUs (AMD EPYC).", "Our DFT code, r²SCAN single point with density of states (8 atoms, 144 k-points, 1,152-point k-mesh for the density of states): 17 s on 4 vCPUs (AMD EPYC).", "Our DFT code, r²SCAN+SOC single point with density of states (8 atoms, 144 k-points, 1,152-point k-mesh for the density of states): 19 s on 16 vCPUs (AMD EPYC).", "Together these used 33 vCPU-minutes."]}}